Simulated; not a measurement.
{"formula": "NbPt3", "space_group": "P2_1/m", "property": "relaxed structure and ground state", "method": {"name": "BLYP", "program": "dft", "in_general": "The crystal is relaxed with density functional theory in a plane-wave PAW code, using BLYP, a GGA functional, with spin. DFT starts from a learned potential's guess (PET-MAD or PET-OMat) where that lies near the starting structure, and from the starting structure too where the guess goes far. A few collinear magnetic orders are tried wherever a moment survives, and the relaxation keeps the starting symmetry unless such an order lowers it. All this is at 0 K, for perfectly ordered crystals, without zero-point energy, spin–orbit coupling, a Hubbard U or long-range dispersion forces."}, "structure": {"cell": {"a": 5.017, "b": 5.7, "c": 9.563, "beta": 100.66}, "sites": [["Nb", "2e", 0.121, 0.25, 0.3785], ["Nb", "2e", 0.2859, 0.25, 0.8722], ["Pt", "2e", 0.7092, 0.25, 0.1292], ["Pt", "2e", 0.8968, 0.25, 0.6254], ["Pt", "4f", 0.2097, 0.0014, 0.122], ["Pt", "4f", 0.3808, 0.501, 0.6257]], "relaxed_in": "BLYP", "starting_structure": "a calculated one from the Materials Project", "before_relaxation": {"space_group": "P2_1/m", "cell": {"a": 4.908, "b": 5.582, "c": 9.37, "beta": 100.65}, "sites": [["Nb", "2e", 0.1201, 0.25, 0.3779], ["Nb", "2e", 0.2867, 0.25, 0.8724], ["Pt", "2e", 0.7069, 0.25, 0.1278], ["Pt", "2e", 0.8907, 0.25, 0.6246], ["Pt", "4f", 0.2083, 0.0016, 0.1228], ["Pt", "4f", 0.3809, 0.5009, 0.6259]]}}, "values": {"volume_Å3_per_atom": 16.8, "density_g_per_cm3": 16.76, "formation_energy_eV_per_atom": -0.664, "band_gap_eV": 0.0, "magnetic_order": "none"}, "notes_on_the_results": {"notes": ["Relaxed NbPt₃: space group P2_1/m, 16 atoms in the primitive cell, 16.80 Å³ per atom, 16.76 g/cm³", "Neighbours: Nb1 has 12 Pt at 2.80 to 2.94 Å [anticuboctahedron]. Nb2 has 12 Pt at 2.77 to 2.94 Å [cuboctahedron]. Pt1 has 8 Pt (2 at 2.85, 2 at 2.87 and 4 at 2.89 Å) and 4 Nb (3 at 2.85 and 1 at 2.94 Å) [cuboctahedron]. Pt2 has 4 Nb (1 at 2.77, 1 at 2.80 and 2 at 2.85 Å) and 8 Pt at 2.82 to 2.96 Å [anticuboctahedron]. Pt3 has 8 Pt at 2.83 to 2.94 Å and 4 Nb at 2.86 to 2.94 Å [cuboctahedron]. Pt4 has 8 Pt at 2.82 to 2.96 Å and 4 Nb (1 at 2.86, 1 at 2.87 and 2 at 2.88 Å) [anticuboctahedron].", "Formation energy: −0.664 eV per atom, from bcc Nb (space group Im-3m) and fcc Pt (space group Fm-3m).", "Magnetism: no moments. No lower state came from starting with parallel or opposed spins.", "Band gap (BLYP): none, so it is a metal. The density of states at the Fermi level, averaged over about 0.1 eV, is 0.49 per eV per atom."]}, "run_times": {"this_calculation": ["BLYP single point, 9 runs (16 atoms): from 11 s (108 k-points, light settings) to 40 s (108 k-points, spin-polarised, light settings) on 4 vCPUs (AMD EPYC), summing to 3.2 min.", "BLYP single point, 3 runs: from 31 s (32 atoms, 60 k-points, spin-polarised, light settings) to 48 s (16 atoms, 360 k-points) on 16 vCPUs, summing to 1.8 min.", "BLYP relaxation (16 atoms, 168 k-points, 6 steps): 32 s on 16 vCPUs (AMD EPYC).", "BLYP single point with band energies (16 atoms, 168 k-points, bands at 267 k-points): 17 s on 16 vCPUs (AMD EPYC).", "Together these used 55 vCPU-minutes."]}}